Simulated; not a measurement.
{"material": "amorphous HfTiO₄ on Si", "family": "amorphous insulators on silicon, germanium and other cubic channels", "design": {"channel": "Si", "host": "Ti", "guest": "Hf", "share": 0.5, "nitrogen": 0}, "what": "one cell of amorphous HfTiO₄", "formula": "Hf17Ti17O68", "method": "Quenched from the melt with the learned potential PET-MAD, which also gave the vibrations, and relaxed with its cell in r²SCAN (our DFT code). The gap with vibrations is from one snapshot, so its difference from the gap at rest is noisy. A gap is at Γ. It passes over one filled level for every 20 anions, and up to as many empty ones that are spread over fewer than ten atoms. The optical permittivity is from r²SCAN in VASP.", "check_against_measurements": {"summary": "This method failed its check, against internal photoemission from one group on 12 channels and photoemission from seven groups on silicon. Between channels, a change in the insulator's conduction edge over the channel's valence edge was 0.68 eV off (root mean square), where 0.5 was allowed and predicting no change gives 0.70. A change of insulator was 0.69 eV off for electrons, against 0.64, and 0.87 for holes, against 0.92. Without silica, both were about twice as far off as predicting no change. Against internal photoemission, the conduction edges of insulators other than silica lay 0.5 eV too low on silicon, on average, and 0.5 eV too high on germanium. Barriers for holes were 0.7 eV too high on average, and Al₂O₃'s and HfO₂'s on silicon 0.9 to 2.3 eV too high. Nine of the alloy channels weren't compared, SiGe among them. The channel's gap, which the barrier for electrons subtracts, is unchecked, as are the density, the permittivity and the bonds.", "properties": {}}, "caveats": ["By our own rule, a cell is partly crystallised if its cations' strongest Bragg peak is over half a perfect crystal's. Glassy ones have 0.15 to 0.4 of it, and some lie between.", "The hybrid's gaps of these glasses can miss those of real films by about 2 eV either way. Silica's is 9.9 eV against a measured 8.9 (Afanas'ev and Stesmans, 2000)."], "quench_ps": 14.1, "partly_crystallised": false, "density_g_cm3": 6.22, "optical_permittivity_zz": 4.417, "gap_ev": {"r2scan": 3.61, "hse06": 4.833, "dielectric_dependent_pbe0": 5.371, "dielectric_dependent_pbe0_with_vibrations": 5.045}, "cations": {"Hf": {"anions_around": 6.412, "median_bond_angstrom": 2.124}, "Ti": {"anions_around": 5.294, "median_bond_angstrom": 1.903}}, "largest_force_left_ev_angstrom": 0.055, "structure_from_learned_potential": {"lattice_angstrom": [[10.966, 0.0, 0.0], [0.0, 10.966, 0.0], [0.0, 0.0, 10.966]], "sites_fractional": [["O", 0.0055, 0.8922, 0.7978], ["Hf", 0.1527, 0.0666, 0.5855], ["Hf", 0.0722, 0.7714, 0.6466], ["O", 0.9822, 0.9229, 0.2868], ["Hf", 0.4963, 0.2318, 0.6514], ["O", 0.4249, 0.3387, 0.3297], ["O", 0.4996, 0.0229, 0.6841], ["Hf", 0.8347, 0.2841, 0.1619], ["O", 0.3631, 0.5632, 0.1736], ["O", 0.7359, 0.4319, 0.8498], ["Ti", 0.8571, 0.909, 0.1709], ["O", 0.6065, 0.6397, 0.6427], ["O", 0.2351, 0.2621, 0.9544], ["O", 0.3196, 0.0173, 0.5015], ["O", 0.5523, 0.8512, 0.8825], ["Ti", 0.9353, 0.5923, 0.1592], ["O", 0.8065, 0.094, 0.4518], ["O", 0.0085, 0.3066, 0.1108], ["Ti", 0.5891, 0.0092, 0.8316], ["O", 0.3628, 0.5695, 0.7081], ["O", 0.7713, 0.9047, 0.0135], ["Hf", 0.3818, 0.1547, 0.3508], ["O", 0.5166, 0.8012, 0.3328], ["O", 0.7636, 0.6936, 0.8571], ["O", 0.4721, 0.3825, 0.0195], ["O", 0.7219, 0.2852, 0.017], ["O", 0.0213, 0.9563, 0.0288], ["O", 0.5226, 0.1892, 0.4691], ["O", 0.3209, 0.0813, 0.8382], ["O", 0.8752, 0.7435, 0.1481], ["Ti", 0.1741, 0.3475, 0.5407], ["Ti", 0.3446, 0.6114, 0.5516], ["Ti", 0.8828, 0.9748, 0.8878], ["O", 0.6364, 0.193, 0.7755], ["O", 0.7458, 0.9711, 0.7928], ["O", 0.1744, 0.7732, 0.189], ["O", 0.0259, 0.9457, 0.5477], ["Ti", 0.1042, 0.2731, 0.2604], ["O", 0.9459, 0.2857, 0.3273], ["Hf", 0.1235, 0.4064, 0.0043], ["O", 0.8155, 0.4751, 0.1242], ["O", 0.1153, 0.1135, 0.7594], ["O", 0.2715, 0.5201, 0.9431], ["O", 0.4895, 0.5764, 0.42], ["O", 0.4018, 0.3228, 0.7879], ["Ti", 0.3667, 0.134, 0.0034], ["Hf", 0.1716, 0.9534, 0.8814], ["O", 0.0508, 0.6238, 0.7407], ["O", 0.2288, 0.7902, 0.9215], ["Ti", 0.7777, 0.2624, 0.8375], ["Hf", 0.5839, 0.3941, 0.4102], ["O", 0.0107, 0.4288, 0.5322], ["Ti", 0.6998, 0.5757, 0.7554], ["Ti", 0.4025, 0.4827, 0.8445], ["O", 0.6906, 0.2591, 0.2934], ["Hf", 0.6091, 0.7376, 0.4927], ["O", 0.3076, 0.9761, 0.2797], ["O", 0.9835, 0.3974, 0.8927], ["Ti", 0.6999, 0.0925, 0.3089], ["Ti", 0.3793, 0.9221, 0.6209], ["O", 0.2091, 0.7024, 0.5471], ["O", 0.5509, 0.5551, 0.8767], ["O", 0.2251, 0.9043, 0.6941], ["O", 0.1526, 0.3685, 0.7154], ["Ti", 0.6711, 0.7723, 0.9639], ["Hf", 0.1372, 0.9478, 0.1792], ["O", 0.769, 0.4061, 0.457], ["O", 0.27, 0.4677, 0.499], ["Hf", 0.9825, 0.4588, 0.7257], ["O", 0.265, 0.0048, 0.0444], ["Ti", 0.444, 0.9066, 0.227], ["Hf", 0.5161, 0.6392, 0.2312], ["O", 0.5378, 0.0453, 0.2688], ["Hf", 0.6433, 0.4591, 0.0219], ["Hf", 0.873, 0.5654, 0.463], ["Hf", 0.8795, 0.262, 0.5028], ["O", 0.8321, 0.5484, 0.6532], ["O", 0.7256, 0.6422, 0.3886], ["O", 0.9401, 0.7354, 0.5169], ["O", 0.0797, 0.5786, 0.0692], ["Hf", 0.8716, 0.9045, 0.4523], ["O", 0.5774, 0.4635, 0.2143], ["O", 0.7208, 0.8667, 0.5395], ["Ti", 0.3914, 0.3857, 0.1706], ["O", 0.9731, 0.5604, 0.3114], ["O", 0.4225, 0.7815, 0.1187], ["O", 0.2942, 0.2153, 0.6169], ["O", 0.1201, 0.1234, 0.2237], ["Hf", 0.252, 0.6798, 0.0616], ["O", 0.4345, 0.7827, 0.562], ["O", 0.8597, 0.2935, 0.6891], ["O", 0.8812, 0.1377, 0.896], ["O", 0.3764, 0.1992, 0.1625], ["O", 0.52, 0.0794, 0.9739], ["O", 0.2189, 0.248, 0.3958], ["O", 0.6327, 0.6548, 0.082], ["Ti", 0.2369, 0.2305, 0.7877], ["O", 0.7503, 0.9095, 0.2981], ["O", 0.2173, 0.3803, 0.1747], ["O", 0.0472, 0.2009, 0.5381], ["O", 0.8101, 0.0949, 0.1803], ["O", 0.5559, 0.3867, 0.591]]}, "structure_after_r2scan": {"lattice_angstrom": [[10.814, -0.158, 0.001], [-0.158, 10.975, 0.281], [0.001, 0.281, 11.112]], "sites_fractional": [["O", 0.9747, 0.8877, 0.8193], ["Hf", 0.1368, 0.0739, 0.6065], ["Hf", 0.07, 0.7773, 0.6746], ["O", 0.9909, 0.9281, 0.2973], ["Hf", 0.4805, 0.2141, 0.6428], ["O", 0.4365, 0.3158, 0.3265], ["O", 0.4597, 0.9881, 0.6851], ["Hf", 0.8413, 0.2804, 0.1561], ["O", 0.3651, 0.5546, 0.1758], ["O", 0.7475, 0.4386, 0.83], ["Ti", 0.8664, 0.9078, 0.1697], ["O", 0.5691, 0.6238, 0.6134], ["O", 0.2455, 0.2688, 0.9505], ["O", 0.2723, 0.007, 0.4942], ["O", 0.505, 0.831, 0.8768], ["Ti", 0.9403, 0.5917, 0.1624], ["O", 0.8086, 0.0919, 0.4545], ["O", 0.022, 0.2773, 0.1144], ["Ti", 0.5262, 0.9946, 0.838], ["O", 0.364, 0.6102, 0.7547], ["O", 0.758, 0.8862, 0.0261], ["Hf", 0.3889, 0.125, 0.3396], ["O", 0.5506, 0.7993, 0.2875], ["O", 0.7434, 0.708, 0.8167], ["O", 0.4755, 0.3869, 0.0049], ["O", 0.7258, 0.2868, 0.007], ["O", 0.0056, 0.958, 0.0529], ["O", 0.4875, 0.1338, 0.4863], ["O", 0.3913, 0.1252, 0.8401], ["O", 0.8882, 0.7451, 0.1623], ["Ti", 0.1769, 0.3768, 0.5482], ["Ti", 0.3725, 0.6317, 0.6007], ["Ti", 0.845, 0.9673, 0.893], ["O", 0.6215, 0.1798, 0.7723], ["O", 0.6952, 0.9489, 0.8213], ["O", 0.1716, 0.7795, 0.1859], ["O", 0.0033, 0.9508, 0.5773], ["Ti", 0.116, 0.2724, 0.2691], ["O", 0.9505, 0.2802, 0.3238], ["Hf", 0.1236, 0.4002, 0.0045], ["O", 0.823, 0.4718, 0.1203], ["O", 0.1303, 0.1167, 0.7863], ["O", 0.2706, 0.5217, 0.9546], ["O", 0.5604, 0.5753, 0.3779], ["O", 0.4, 0.3522, 0.7614], ["Ti", 0.365, 0.1324, 0.0072], ["Hf", 0.1343, 0.95, 0.8977], ["O", 0.0329, 0.6221, 0.7594], ["O", 0.2059, 0.7923, 0.9299], ["Ti", 0.7617, 0.2566, 0.8264], ["Hf", 0.6043, 0.3965, 0.3857], ["O", 0.0202, 0.4508, 0.5515], ["Ti", 0.6845, 0.5796, 0.7309], ["Ti", 0.4033, 0.4787, 0.8611], ["O", 0.7041, 0.2578, 0.2946], ["Hf", 0.6147, 0.7428, 0.4626], ["O", 0.3352, 0.9559, 0.2528], ["O", 0.9755, 0.3882, 0.9031], ["Ti", 0.7132, 0.0832, 0.3112], ["Ti", 0.3422, 0.8971, 0.599], ["O", 0.2367, 0.7429, 0.599], ["O", 0.5611, 0.5514, 0.863], ["O", 0.207, 0.9215, 0.7172], ["O", 0.1428, 0.3745, 0.7341], ["Ti", 0.6536, 0.7768, 0.9291], ["Hf", 0.1449, 0.9525, 0.1971], ["O", 0.7857, 0.4202, 0.4418], ["O", 0.2967, 0.4975, 0.5445], ["Hf", 0.9596, 0.4577, 0.7375], ["O", 0.2322, 0.0285, 0.0358], ["Ti", 0.4726, 0.9131, 0.1794], ["Hf", 0.5268, 0.638, 0.2015], ["O", 0.548, 0.047, 0.2744], ["Hf", 0.6555, 0.4586, 0.0062], ["Hf", 0.8992, 0.5739, 0.4624], ["Hf", 0.8756, 0.2595, 0.4944], ["O", 0.8207, 0.5567, 0.6387], ["O", 0.785, 0.6994, 0.3995], ["O", 0.9808, 0.733, 0.5245], ["O", 0.0808, 0.5685, 0.0736], ["Hf", 0.8754, 0.8809, 0.4581], ["O", 0.5807, 0.4539, 0.189], ["O", 0.7194, 0.8595, 0.5474], ["Ti", 0.4038, 0.3792, 0.1678], ["O", 0.9887, 0.5509, 0.3086], ["O", 0.4205, 0.7734, 0.1028], ["O", 0.2816, 0.2222, 0.6148], ["O", 0.1855, 0.1236, 0.2855], ["Hf", 0.2478, 0.6788, 0.0665], ["O", 0.4403, 0.7927, 0.5191], ["O", 0.8486, 0.2928, 0.6815], ["O", 0.8588, 0.1276, 0.8832], ["O", 0.3983, 0.2001, 0.1499], ["O", 0.492, 0.0141, 0.0224], ["O", 0.1915, 0.3434, 0.3952], ["O", 0.643, 0.6522, 0.0546], ["Ti", 0.2414, 0.2531, 0.7866], ["O", 0.7592, 0.9162, 0.3029], ["O", 0.2274, 0.3657, 0.1655], ["O", 0.0447, 0.2152, 0.5458], ["O", 0.8151, 0.0955, 0.1739], ["O", 0.5655, 0.35, 0.5567]]}, "run_times": ["r²SCAN and HSE06 on the channel's crystal in our DFT code (8 atoms): 26 s on 16 vCPUs (Intel Xeon).", "melt, quench and vibrations of the glass with PET-MAD, 6 runs (102 atoms): 2,140 to 2,190 s each on 4 vCPUs (AMD EPYC).", "r²SCAN relaxation of the glass in our DFT code, 6 runs (102 atoms): 198 to 529 s each on 16 vCPUs (AMD EPYC, Intel Xeon).", "levels of the glass in our DFT code, once with HSE06 and twice with dielectric-dependent PBE0, 6 runs (102 atoms): 435 to 1,007 s each on 16 vCPUs (AMD EPYC, Intel Xeon).", "melt and quench of the insulator on the channel with PET-MAD, 10 runs (218 atoms): 1,124 to 1,608 s each on 16 vCPUs (AMD EPYC).", "r²SCAN relaxation of the stack in our DFT code, 10 runs (218 atoms): 143 to 452 s each on 16 vCPUs (AMD EPYC)."]}